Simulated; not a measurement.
{"material": "amorphous Al₀.₈La₀.₂O₁.₀₉N₀.₂₇ on 4H-SiC", "family": "amorphous insulators on GaN and silicon carbide", "design": {"channel": "4H-SiC", "host": "Al", "guest": "La", "share": 0.2, "nitrogen": 0.2}, "what": "one periodic stack of amorphous Al₀.₈La₀.₂O₁.₀₉N₀.₂₇ and 4H-SiC(0001), with two interfaces", "formula": "Al38La9C120H24N15O60Si120", "method": "Quenched from the melt with the learned potential PET-MAD, and partly relaxed in r²SCAN with the channel's inner planes held. The barriers use this stack's line-up, HSE06 edges for the channel, and dielectric-dependent PBE0 edges for the vibrating glass. The channel is two mirrored halves, whose backs are capped with hydrogen and face each other across a gap.", "check_against_measurements": {"summary": "Barriers for holes were compared with 18 photoemission values from three groups, mostly of simple oxides on GaN. A change of insulator within one group's values was 0.63 eV off, against 1.03 eV for predicting no change, but among the metal oxides alone it was hardly better than predicting no change. Barriers for electrons failed the same check (1.6 eV off, no better than no change), and oxynitrides, the interface's own dipole and the other properties are unchecked.", "properties": {"barrier for holes": {"bar": "missed, with an error in a change of 0.63 eV, where 0.5 was allowed and predicting no change gives 1.03", "least_change_taken_as_resolved": "0.65 eV"}}, "failed": {"barrier for electrons": "an error in a change of 1.63 eV, against a bar of 0.50 and 1.60 for predicting no change"}}, "known_limit": "Against 12 measured cases on GaN and SiC, ten of this method's conduction edges were within about 0.8 eV, as often high as low. MgO's was about 3 eV too low, and that of an oxide of Al and Ti 1.5 eV too high. So a change in the barrier for electrons between insulators was no better than predicting none.", "caveats": ["By our own rule, a cell is partly crystallised if its cations' strongest Bragg peak is over half a perfect crystal's. Glassy ones have 0.15 to 0.4 of it, and some lie between.", "The hybrid's gaps of these glasses can miss those of real films by about 2 eV either way. Silica's is 9.9 eV against a measured 8.9 (Afanas'ev and Stesmans, 2000), and MgO's barriers on GaN are 2.3 eV for holes and 0.1 for electrons, against a measured 1.2 and 2.8 (Supardan and colleagues, 2019)."], "against_photoemission": "This very pair wasn't compared. In the check's Al₂O₃ on 4H-SiC, the insulator's conduction edge over the channel's valence edge is 0.82 eV below one group's measured value, and the barrier for holes is 0.71 eV above one group's measured value. Nitrogen moves the valence edge, and this design may miss by another amount.", "quench_ps": 13.8, "partly_crystallised": false, "strongest_bragg_peak_of_the_cations": 0.176, "barriers_ev": {"electrons": 0.762, "holes": 1.401}, "r2scan_gap_at_one_k_point_ev": 2.258, "largest_force_left_ev_angstrom": 0.068, "structure_from_learned_potential": {"lattice_angstrom": [[9.228, 5.328, 0.0], [-9.228, 5.328, 0.0], [0.0, 0.0, 44.881]], "sites_fractional": [["Si", 0.9972, 0.5021, 0.6127], ["Si", 0.1681, 0.8432, 0.6112], ["Si", 0.9988, 0.0062, 0.6097], ["Si", 0.1678, 0.3406, 0.6102], ["Si", 0.3301, 0.6752, 0.6134], ["Si", 0.334, 0.1763, 0.6103], ["Si", 0.5024, 0.5079, 0.6102], ["Si", 0.6661, 0.8402, 0.6123], ["Si", 0.4984, 0.0058, 0.6106], ["Si", 0.66, 0.3308, 0.6101], ["Si", 0.8341, 0.6815, 0.6112], ["Si", 0.8347, 0.1726, 0.6094], ["C", 0.1625, 0.6714, 0.5983], ["C", 0.3337, 0.0071, 0.5965], ["C", 0.1665, 0.1719, 0.5961], ["C", 0.3352, 0.5096, 0.5972], ["C", 0.4992, 0.8385, 0.598], ["C", 0.5, 0.3391, 0.5959], ["C", 0.6673, 0.6751, 0.5969], ["C", 0.8317, 0.0039, 0.5966], ["C", 0.6661, 0.1689, 0.5962], ["C", 0.8302, 0.5056, 0.5995], ["C", 0.0018, 0.8398, 0.5964], ["C", 0.9999, 0.3398, 0.5961], ["Si", 0.1658, 0.6671, 0.5553], ["Si", 0.3332, 0.0011, 0.5545], ["Si", 0.1668, 0.1674, 0.5544], ["Si", 0.3337, 0.5022, 0.555], ["Si", 0.4998, 0.8338, 0.5552], ["Si", 0.4996, 0.334, 0.5542], ["Si", 0.6666, 0.6683, 0.5547], ["Si", 0.8328, 0.0004, 0.5545], ["Si", 0.6663, 0.1666, 0.5542], ["Si", 0.8329, 0.5012, 0.5554], ["Si", 0.0006, 0.8342, 0.5544], ["Si", 0.0003, 0.3348, 0.5544], ["C", 0.1667, 0.5, 0.5406], ["C", 0.3333, 0.8333, 0.5406], ["C", 0.1667, 1.0, 0.5406], ["C", 0.3333, 0.3333, 0.5406], ["C", 0.5, 0.6667, 0.5406], ["C", 0.5, 0.1667, 0.5406], ["C", 0.6667, 0.5, 0.5406], ["C", 0.8333, 0.8333, 0.5406], ["C", 0.6667, 1.0, 0.5406], ["C", 0.8333, 0.3333, 0.5406], ["C", 0.0, 0.6667, 0.5406], ["C", 0.0, 0.1667, 0.5406], ["Si", 0.1667, 0.5, 0.4984], ["Si", 0.3333, 0.8333, 0.4984], ["Si", 0.1667, 1.0, 0.4984], ["Si", 0.3333, 0.3333, 0.4984], ["Si", 0.5, 0.6667, 0.4984], ["Si", 0.5, 0.1667, 0.4984], ["Si", 0.6667, 0.5, 0.4984], ["Si", 0.8333, 0.8333, 0.4984], ["Si", 0.6667, 1.0, 0.4984], ["Si", 0.8333, 0.3333, 0.4984], ["Si", 0.0, 0.6667, 0.4984], ["Si", 0.0, 0.1667, 0.4984], ["C", 0.1667, 0.6667, 0.4843], ["C", 0.3333, 0.0, 0.4843], ["C", 0.1667, 0.1667, 0.4843], ["C", 0.3333, 0.5, 0.4843], ["C", 0.5, 0.8333, 0.4843], ["C", 0.5, 0.3333, 0.4843], ["C", 0.6667, 0.6667, 0.4843], ["C", 0.8333, 0.0, 0.4843], ["C", 0.6667, 0.1667, 0.4843], ["C", 0.8333, 0.5, 0.4843], ["C", 0.0, 0.8333, 0.4843], ["C", 0.0, 0.3333, 0.4843], ["Si", 0.1667, 0.6667, 0.4423], ["Si", 0.3333, 0.0, 0.4423], ["Si", 0.1667, 0.1667, 0.4423], ["Si", 0.3333, 0.5, 0.4423], ["Si", 0.5, 0.8333, 0.4423], ["Si", 0.5, 0.3333, 0.4423], ["Si", 0.6667, 0.6667, 0.4423], ["Si", 0.8333, 0.0, 0.4423], ["Si", 0.6667, 0.1667, 0.4423], ["Si", 0.8333, 0.5, 0.4423], ["Si", 0.0, 0.8333, 0.4423], ["Si", 0.0, 0.3333, 0.4423], ["C", 1.0, 0.5, 0.4284], ["C", 0.1667, 0.8333, 0.4284], ["C", 0.0, 0.0, 0.4284], ["C", 0.1667, 0.3333, 0.4284], ["C", 0.3333, 0.6667, 0.4284], ["C", 0.3333, 0.1667, 0.4284], ["C", 0.5, 0.5, 0.4284], ["C", 0.6667, 0.8333, 0.4284], ["C", 0.5, 1.0, 0.4284], ["C", 0.6667, 0.3333, 0.4284], ["C", 0.8333, 0.6667, 0.4284], ["C", 0.8333, 0.1667, 0.4284], ["Si", 1.0, 0.5, 0.3862], ["Si", 0.1667, 0.8333, 0.3862], ["Si", 0.0, 0.0, 0.3862], ["Si", 0.1667, 0.3333, 0.3862], ["Si", 0.3333, 0.6667, 0.3862], ["Si", 0.3333, 0.1667, 0.3862], ["Si", 0.5, 0.5, 0.3862], ["Si", 0.6667, 0.8333, 0.3862], ["Si", 0.5, 1.0, 0.3862], ["Si", 0.6667, 0.3333, 0.3862], ["Si", 0.8333, 0.6667, 0.3862], ["Si", 0.8333, 0.1667, 0.3862], ["C", 0.1667, 0.6667, 0.3721], ["C", 0.3333, 0.0, 0.3721], ["C", 0.1667, 0.1667, 0.3721], ["C", 0.3333, 0.5, 0.3721], ["C", 0.5, 0.8333, 0.3721], ["C", 0.5, 0.3333, 0.3721], ["C", 0.6667, 0.6667, 0.3721], ["C", 0.8333, 0.0, 0.3721], ["C", 0.6667, 0.1667, 0.3721], ["C", 0.8333, 0.5, 0.3721], ["C", 0.0, 0.8333, 0.3721], ["C", 0.0, 0.3333, 0.3721], ["H", 0.1667, 0.6667, 0.3483], ["H", 0.3333, 0.0, 0.3483], ["H", 0.1667, 0.1667, 0.3483], ["H", 0.3333, 0.5, 0.3483], ["H", 0.5, 0.8333, 0.3483], ["H", 0.5, 0.3333, 0.3483], ["H", 0.6667, 0.6667, 0.3483], ["H", 0.8333, 0.0, 0.3483], ["H", 0.6667, 0.1667, 0.3483], ["H", 0.8333, 0.5, 0.3483], ["H", 0.0, 0.8333, 0.3483], ["H", 0.0, 0.3333, 0.3483], ["Si", 0.0013, 0.5, 0.0035], ["Si", 0.1695, 0.8367, 0.0032], ["Si", 0.0045, 0.0018, 0.0004], ["Si", 0.1664, 0.3326, 0.9988], ["Si", 0.3304, 0.6648, 0.0016], ["Si", 0.332, 0.168, 0.9991], ["Si", 0.4977, 0.4998, 0.9975], ["Si", 0.6733, 0.8359, 0.9984], ["Si", 0.5063, 0.0035, 0.9994], ["Si", 0.6698, 0.3315, 0.0008], ["Si", 0.8383, 0.6678, 0.9982], ["Si", 0.8347, 0.1717, 0.0009], ["C", 0.1669, 0.6691, 0.0157], ["C", 0.3377, 0.0042, 0.0134], ["C", 0.1683, 0.1676, 0.0141], ["C", 0.3335, 0.4989, 0.0141], ["C", 0.5036, 0.8339, 0.0127], ["C", 0.5005, 0.3339, 0.0123], ["C", 0.669, 0.6668, 0.0118], ["C", 0.8365, 0.003, 0.0129], ["C", 0.6686, 0.1669, 0.0154], ["C", 0.8339, 0.5016, 0.0143], ["C", 0.0005, 0.8341, 0.0148], ["C", 0.0025, 0.334, 0.0149], ["Si", 0.1667, 0.667, 0.0572], ["Si", 0.3346, 0.0016, 0.0561], ["Si", 0.1672, 0.1671, 0.0561], ["Si", 0.3336, 0.4995, 0.0559], ["Si", 0.5015, 0.8336, 0.0556], ["Si", 0.4995, 0.3335, 0.0554], ["Si", 0.6668, 0.6665, 0.0551], ["Si", 0.8337, 0.0003, 0.0558], ["Si", 0.667, 0.1666, 0.0567], ["Si", 0.833, 0.5006, 0.0563], ["Si", 0.9994, 0.8331, 0.0565], ["Si", 0.0007, 0.3332, 0.0566], ["C", 0.1667, 0.5, 0.07], ["C", 0.3333, 0.8333, 0.07], ["C", 0.1667, 1.0, 0.07], ["C", 0.3333, 0.3333, 0.07], ["C", 0.5, 0.6667, 0.07], ["C", 0.5, 0.1667, 0.07], ["C", 0.6667, 0.5, 0.07], ["C", 0.8333, 0.8333, 0.07], ["C", 0.6667, 1.0, 0.07], ["C", 0.8333, 0.3333, 0.07], ["C", 0.0, 0.6667, 0.07], ["C", 0.0, 0.1667, 0.07], ["Si", 0.1667, 0.5, 0.1122], ["Si", 0.3333, 0.8333, 0.1122], ["Si", 0.1667, 1.0, 0.1122], ["Si", 0.3333, 0.3333, 0.1122], ["Si", 0.5, 0.6667, 0.1122], ["Si", 0.5, 0.1667, 0.1122], ["Si", 0.6667, 0.5, 0.1122], ["Si", 0.8333, 0.8333, 0.1122], ["Si", 0.6667, 1.0, 0.1122], ["Si", 0.8333, 0.3333, 0.1122], ["Si", 0.0, 0.6667, 0.1122], ["Si", 0.0, 0.1667, 0.1122], ["C", 0.1667, 0.6667, 0.1263], ["C", 0.3333, 0.0, 0.1263], ["C", 0.1667, 0.1667, 0.1263], ["C", 0.3333, 0.5, 0.1263], ["C", 0.5, 0.8333, 0.1263], ["C", 0.5, 0.3333, 0.1263], ["C", 0.6667, 0.6667, 0.1263], ["C", 0.8333, 0.0, 0.1263], ["C", 0.6667, 0.1667, 0.1263], ["C", 0.8333, 0.5, 0.1263], ["C", 0.0, 0.8333, 0.1263], ["C", 0.0, 0.3333, 0.1263], ["Si", 0.1667, 0.6667, 0.1683], ["Si", 0.3333, 0.0, 0.1683], ["Si", 0.1667, 0.1667, 0.1683], ["Si", 0.3333, 0.5, 0.1683], ["Si", 0.5, 0.8333, 0.1683], ["Si", 0.5, 0.3333, 0.1683], ["Si", 0.6667, 0.6667, 0.1683], ["Si", 0.8333, 0.0, 0.1683], ["Si", 0.6667, 0.1667, 0.1683], ["Si", 0.8333, 0.5, 0.1683], ["Si", 0.0, 0.8333, 0.1683], ["Si", 0.0, 0.3333, 0.1683], ["C", 1.0, 0.5, 0.1822], ["C", 0.1667, 0.8333, 0.1822], ["C", 0.0, 0.0, 0.1822], ["C", 0.1667, 0.3333, 0.1822], ["C", 0.3333, 0.6667, 0.1822], ["C", 0.3333, 0.1667, 0.1822], ["C", 0.5, 0.5, 0.1822], ["C", 0.6667, 0.8333, 0.1822], ["C", 0.5, 1.0, 0.1822], ["C", 0.6667, 0.3333, 0.1822], ["C", 0.8333, 0.6667, 0.1822], ["C", 0.8333, 0.1667, 0.1822], ["Si", 1.0, 0.5, 0.2244], ["Si", 0.1667, 0.8333, 0.2244], ["Si", 0.0, 0.0, 0.2244], ["Si", 0.1667, 0.3333, 0.2244], ["Si", 0.3333, 0.6667, 0.2244], ["Si", 0.3333, 0.1667, 0.2244], ["Si", 0.5, 0.5, 0.2244], ["Si", 0.6667, 0.8333, 0.2244], ["Si", 0.5, 1.0, 0.2244], ["Si", 0.6667, 0.3333, 0.2244], ["Si", 0.8333, 0.6667, 0.2244], ["Si", 0.8333, 0.1667, 0.2244], ["C", 0.1667, 0.6667, 0.2385], ["C", 0.3333, 0.0, 0.2385], ["C", 0.1667, 0.1667, 0.2385], ["C", 0.3333, 0.5, 0.2385], ["C", 0.5, 0.8333, 0.2385], ["C", 0.5, 0.3333, 0.2385], ["C", 0.6667, 0.6667, 0.2385], ["C", 0.8333, 0.0, 0.2385], ["C", 0.6667, 0.1667, 0.2385], ["C", 0.8333, 0.5, 0.2385], ["C", 0.0, 0.8333, 0.2385], ["C", 0.0, 0.3333, 0.2385], ["H", 0.1667, 0.6667, 0.2623], ["H", 0.3333, 0.0, 0.2623], ["H", 0.1667, 0.1667, 0.2623], ["H", 0.3333, 0.5, 0.2623], ["H", 0.5, 0.8333, 0.2623], ["H", 0.5, 0.3333, 0.2623], ["H", 0.6667, 0.6667, 0.2623], ["H", 0.8333, 0.0, 0.2623], ["H", 0.6667, 0.1667, 0.2623], ["H", 0.8333, 0.5, 0.2623], ["H", 0.0, 0.8333, 0.2623], ["H", 0.0, 0.3333, 0.2623], ["Al", 0.3921, 0.5946, 0.9417], ["Al", 0.7074, 0.7406, 0.801], ["O", 0.3986, 0.0296, 0.6968], ["O", 0.3217, 0.6996, 0.6489], ["Al", 0.6635, 0.1621, 0.9408], ["Al", 0.0026, 0.1207, 0.7115], ["O", 0.7622, 0.8342, 0.9072], ["O", 0.04, 0.9265, 0.7985], ["O", 0.5987, 0.2399, 0.9134], ["Al", 0.1557, 0.8621, 0.782], ["O", 0.6925, 0.0552, 0.9153], ["Al", 0.0008, 0.3402, 0.9472], ["O", 0.02, 0.4597, 0.8534], ["O", 0.8376, 0.1964, 0.9643], ["N", 0.8285, 0.4984, 0.7305], ["O", 0.6082, 0.8782, 0.8589], ["O", 0.327, 0.79, 0.875], ["O", 0.3086, 0.6558, 0.9661], ["Al", 0.3375, 0.3659, 0.6623], ["O", 0.341, 0.7569, 0.8238], ["Al", 0.9877, 0.8944, 0.8362], ["O", 0.5158, 0.6747, 0.7989], ["O", 0.3189, 0.9795, 0.9166], ["O", 0.9713, 0.8346, 0.7435], ["O", 0.5614, 0.3025, 0.7006], ["O", 0.5027, 0.5, 0.6465], ["O", 0.01, 0.3375, 0.799], ["O", 0.9798, 0.2707, 0.6999], ["O", 0.4587, 0.761, 0.921], ["Al", 0.2998, 0.887, 0.8444], ["O", 0.7421, 0.6333, 0.7754], ["O", 0.8355, 0.7097, 0.6476], ["O", 0.9841, 0.4787, 0.6498], ["O", 0.2639, 0.9765, 0.7508], ["N", 0.7881, 0.7546, 0.8397], ["Al", 0.7741, 0.8804, 0.8673], ["O", 0.6787, 0.3205, 0.9649], ["N", 0.4627, 0.0782, 0.8564], ["O", 0.0333, 0.8908, 0.9167], ["N", 0.1142, 0.6756, 0.9131], ["Al", 0.0313, 0.6641, 0.9493], ["O", 0.5749, 0.4608, 0.8197], ["La", 0.331, 0.2433, 0.7324], ["Al", 0.3163, 0.8069, 0.9129], ["O", 0.6761, 0.1613, 0.7338], ["O", 0.0888, 0.6818, 0.7771], ["Al", 0.4196, 0.488, 0.816], ["O", 0.8298, 0.5181, 0.8257], ["La", 0.4376, 0.1891, 0.8079], ["La", 0.0775, 0.5515, 0.739], ["O", 0.3556, 0.259, 0.9019], ["Al", 0.3142, 0.8317, 0.6726], ["Al", 0.62, 0.0508, 0.8448], ["Al", 0.187, 0.9855, 0.942], ["O", 0.4899, 0.014, 0.6477], ["O", 0.5785, 0.9923, 0.8059], ["Al", 0.9595, 0.9641, 0.7677], ["N", 0.2692, 0.3066, 0.8046], ["N", 0.1703, 0.344, 0.6477], ["O", 0.1836, 0.8728, 0.6486], ["N", 0.8624, 0.6758, 0.9591], ["Al", 0.6646, 0.3212, 0.7343], ["O", 0.2837, 0.9526, 0.8094], ["O", 0.3185, 0.4639, 0.9135], ["Al", 0.4812, 0.173, 0.6693], ["La", 0.472, 0.6413, 0.7209], ["N", 0.1545, 0.3241, 0.9607], ["Al", 0.0091, 0.3302, 0.6628], ["La", 0.7819, 0.1313, 0.7757], ["O", 0.0134, 0.9889, 0.9636], ["O", 0.112, 0.8554, 0.8563], ["La", 0.6829, 0.0543, 0.6864], ["O", 0.7025, 0.8441, 0.961], ["N", 0.1841, 0.7679, 0.7077], ["Al", 0.4153, 0.7139, 0.8548], ["Al", 0.1468, 0.3196, 0.7765], ["O", 0.9496, 0.363, 0.9125], ["Al", 0.4568, 0.8125, 0.7933], ["Al", 0.7084, 0.4658, 0.7916], ["Al", 0.8816, 0.3802, 0.8234], ["O", 0.3069, 0.1601, 0.961], ["N", 0.3639, 0.5213, 0.853], ["Al", 0.1283, 0.8992, 0.7198], ["O", 0.8457, 0.1843, 0.646], ["N", 0.0354, 0.148, 0.7535], ["Al", 0.0393, 0.7695, 0.8906], ["O", 0.167, 0.8356, 0.9658], ["N", 0.478, 0.4915, 0.9589], ["La", 0.088, 0.2863, 0.8465], ["O", 0.7985, 0.197, 0.84], ["O", 0.5259, 0.0183, 0.9638], ["N", 0.1357, 0.0571, 0.7016], ["O", 0.6771, 0.8501, 0.6491], ["Al", 0.8745, 0.8455, 0.9404], ["O", 0.6389, 0.3021, 0.6464], ["O", 0.8357, 0.9716, 0.6991], ["Al", 0.6441, 0.8869, 0.9258], ["Al", 0.7881, 0.8169, 0.6744], ["Al", 0.8084, 0.6594, 0.7375], ["Al", 0.161, 0.0276, 0.6629], ["Al", 0.3076, 0.3214, 0.94], ["O", 0.4199, 0.8161, 0.756], ["Al", 0.4383, 0.1385, 0.8937], ["O", 0.8761, 0.595, 0.8842], ["O", 0.7842, 0.9052, 0.7813], ["O", 0.3574, 0.411, 0.6998], ["Al", 0.7365, 0.5667, 0.8518], ["La", 0.6715, 0.4726, 0.927], ["O", 0.597, 0.5015, 0.8799], ["Al", 0.412, 0.4405, 0.8831], ["O", 0.9549, 0.0217, 0.8564], ["O", 0.5533, 0.3378, 0.7628], ["N", 0.7113, 0.6768, 0.7052], ["O", 0.0058, 0.501, 0.9664], ["Al", 0.3675, 0.8958, 0.727], ["O", 0.2518, 0.4646, 0.752], ["O", 0.7405, 0.3157, 0.7929], ["N", 0.333, 0.1863, 0.6497], ["Al", 0.9942, 0.5069, 0.889], ["O", 0.9989, 0.9966, 0.6461], ["O", 0.4621, 0.8356, 0.6992], ["La", 0.775, 0.508, 0.6778]]}, "structure_after_r2scan": {"lattice_angstrom": [[9.228, 5.328, 0.0], [-9.228, 5.328, 0.0], [0.0, 0.0, 44.881]], "sites_fractional": [["Si", 0.9961, 0.4965, 0.6126], ["Si", 0.1671, 0.837, 0.6107], ["Si", 0.999, 0.003, 0.6094], ["Si", 0.1674, 0.3369, 0.6101], ["Si", 0.3294, 0.6702, 0.6125], ["Si", 0.3327, 0.1704, 0.6101], ["Si", 0.5005, 0.5028, 0.6101], ["Si", 0.6654, 0.8353, 0.612], ["Si", 0.499, 0.0015, 0.6102], ["Si", 0.6584, 0.3261, 0.6098], ["Si", 0.8332, 0.6772, 0.6113], ["Si", 0.8334, 0.168, 0.6094], ["C", 0.1613, 0.6665, 0.5979], ["C", 0.3331, 0.0023, 0.5965], ["C", 0.1664, 0.1688, 0.5958], ["C", 0.3344, 0.5058, 0.5969], ["C", 0.4989, 0.8345, 0.5977], ["C", 0.4985, 0.3348, 0.5957], ["C", 0.6661, 0.6704, 0.5969], ["C", 0.8312, 0.0002, 0.5966], ["C", 0.666, 0.1656, 0.5958], ["C", 0.8294, 0.5019, 0.5997], ["C", 0.001, 0.8358, 0.5963], ["C", 0.9991, 0.3353, 0.5961], ["Si", 0.1653, 0.6661, 0.5552], ["Si", 0.3331, 0.0004, 0.5545], ["Si", 0.1668, 0.167, 0.5543], ["Si", 0.3337, 0.5015, 0.5549], ["Si", 0.4999, 0.8332, 0.5551], ["Si", 0.4993, 0.3332, 0.5542], ["Si", 0.6664, 0.6674, 0.5548], ["Si", 0.8327, 0.9998, 0.5546], ["Si", 0.6664, 0.166, 0.5542], ["Si", 0.8328, 0.5006, 0.5555], ["Si", 0.0003, 0.8334, 0.5545], ["Si", 0.0002, 0.3339, 0.5545], ["C", 0.1667, 0.5, 0.5406], ["C", 0.3333, 0.8333, 0.5406], ["C", 0.1667, 1.0, 0.5406], ["C", 0.3333, 0.3333, 0.5406], ["C", 0.5, 0.6667, 0.5406], ["C", 0.5, 0.1667, 0.5406], ["C", 0.6667, 0.5, 0.5406], ["C", 0.8333, 0.8333, 0.5406], ["C", 0.6667, 1.0, 0.5406], ["C", 0.8333, 0.3333, 0.5406], ["C", 0.0, 0.6667, 0.5406], ["C", 0.0, 0.1667, 0.5406], ["Si", 0.1667, 0.5, 0.4984], ["Si", 0.3333, 0.8333, 0.4984], ["Si", 0.1667, 1.0, 0.4984], ["Si", 0.3333, 0.3333, 0.4984], ["Si", 0.5, 0.6667, 0.4984], ["Si", 0.5, 0.1667, 0.4984], ["Si", 0.6667, 0.5, 0.4984], ["Si", 0.8333, 0.8333, 0.4984], ["Si", 0.6667, 1.0, 0.4984], ["Si", 0.8333, 0.3333, 0.4984], ["Si", 0.0, 0.6667, 0.4984], ["Si", 0.0, 0.1667, 0.4984], ["C", 0.1667, 0.6667, 0.4843], ["C", 0.3333, 0.0, 0.4843], ["C", 0.1667, 0.1667, 0.4843], ["C", 0.3333, 0.5, 0.4843], ["C", 0.5, 0.8333, 0.4843], ["C", 0.5, 0.3333, 0.4843], ["C", 0.6667, 0.6667, 0.4843], ["C", 0.8333, 0.0, 0.4843], ["C", 0.6667, 0.1667, 0.4843], ["C", 0.8333, 0.5, 0.4843], ["C", 0.0, 0.8333, 0.4843], ["C", 0.0, 0.3333, 0.4843], ["Si", 0.1667, 0.6667, 0.4423], ["Si", 0.3333, 0.0, 0.4423], ["Si", 0.1667, 0.1667, 0.4423], ["Si", 0.3333, 0.5, 0.4423], ["Si", 0.5, 0.8333, 0.4423], ["Si", 0.5, 0.3333, 0.4423], ["Si", 0.6667, 0.6667, 0.4423], ["Si", 0.8333, 0.0, 0.4423], ["Si", 0.6667, 0.1667, 0.4423], ["Si", 0.8333, 0.5, 0.4423], ["Si", 0.0, 0.8333, 0.4423], ["Si", 0.0, 0.3333, 0.4423], ["C", 1.0, 0.5, 0.4284], ["C", 0.1667, 0.8333, 0.4284], ["C", 0.0, 0.0, 0.4284], ["C", 0.1667, 0.3333, 0.4284], ["C", 0.3333, 0.6667, 0.4284], ["C", 0.3333, 0.1667, 0.4284], ["C", 0.5, 0.5, 0.4284], ["C", 0.6667, 0.8333, 0.4284], ["C", 0.5, 1.0, 0.4284], ["C", 0.6667, 0.3333, 0.4284], ["C", 0.8333, 0.6667, 0.4284], ["C", 0.8333, 0.1667, 0.4284], ["Si", 1.0, 0.5, 0.3862], ["Si", 0.1667, 0.8333, 0.3862], ["Si", 0.0, 0.0, 0.3862], ["Si", 0.1667, 0.3333, 0.3862], ["Si", 0.3333, 0.6667, 0.3862], ["Si", 0.3333, 0.1667, 0.3862], ["Si", 0.5, 0.5, 0.3862], ["Si", 0.6667, 0.8333, 0.3862], ["Si", 0.5, 1.0, 0.3862], ["Si", 0.6667, 0.3333, 0.3862], ["Si", 0.8333, 0.6667, 0.3862], ["Si", 0.8333, 0.1667, 0.3862], ["C", 0.1667, 0.6667, 0.3721], ["C", 0.3333, 0.0, 0.3721], ["C", 0.1667, 0.1667, 0.3721], ["C", 0.3333, 0.5, 0.3721], ["C", 0.5, 0.8333, 0.3721], ["C", 0.5, 0.3333, 0.3721], ["C", 0.6667, 0.6667, 0.3721], ["C", 0.8333, 0.0, 0.3721], ["C", 0.6667, 0.1667, 0.3721], ["C", 0.8333, 0.5, 0.3721], ["C", 0.0, 0.8333, 0.3721], ["C", 0.0, 0.3333, 0.3721], ["H", 0.1667, 0.6667, 0.3483], ["H", 0.3333, 0.0, 0.3483], ["H", 0.1667, 0.1667, 0.3483], ["H", 0.3333, 0.5, 0.3483], ["H", 0.5, 0.8333, 0.3483], ["H", 0.5, 0.3333, 0.3483], ["H", 0.6667, 0.6667, 0.3483], ["H", 0.8333, 0.0, 0.3483], ["H", 0.6667, 0.1667, 0.3483], ["H", 0.8333, 0.5, 0.3483], ["H", 0.0, 0.8333, 0.3483], ["H", 0.0, 0.3333, 0.3483], ["Si", 0.9999, 0.4958, 0.0032], ["Si", 0.1683, 0.8326, 0.0029], ["Si", 0.0035, 0.9983, 1.0], ["Si", 0.1655, 0.329, 0.9988], ["Si", 0.33, 0.6619, 0.0012], ["Si", 0.3309, 0.1635, 0.9992], ["Si", 0.4967, 0.4958, 0.9975], ["Si", 0.6722, 0.8325, 0.9982], ["Si", 0.5051, 0.9996, 0.9994], ["Si", 0.6685, 0.3274, 0.0007], ["Si", 0.8371, 0.6639, 0.9981], ["Si", 0.8334, 0.1679, 0.0007], ["C", 0.166, 0.6654, 0.0154], ["C", 0.3364, 0.0001, 0.0133], ["C", 0.1677, 0.1644, 0.0139], ["C", 0.3328, 0.4962, 0.014], ["C", 0.5025, 0.8306, 0.0126], ["C", 0.4997, 0.3302, 0.0123], ["C", 0.668, 0.6638, 0.0117], ["C", 0.8358, 1.0, 0.0127], ["C", 0.6675, 0.1635, 0.0154], ["C", 0.833, 0.4979, 0.0142], ["C", 1.0, 0.8312, 0.0146], ["C", 0.0013, 0.3306, 0.0148], ["Si", 0.1664, 0.6664, 0.057], ["Si", 0.3343, 0.0008, 0.056], ["Si", 0.1669, 0.1665, 0.056], ["Si", 0.3334, 0.4989, 0.0558], ["Si", 0.5012, 0.8329, 0.0555], ["Si", 0.4993, 0.3327, 0.0554], ["Si", 0.6666, 0.6659, 0.055], ["Si", 0.8336, 0.9999, 0.0556], ["Si", 0.6668, 0.166, 0.0566], ["Si", 0.8328, 0.5, 0.0562], ["Si", 0.9992, 0.8327, 0.0563], ["Si", 0.0004, 0.3326, 0.0565], ["C", 0.1667, 0.5, 0.07], ["C", 0.3333, 0.8333, 0.07], ["C", 0.1667, 1.0, 0.07], ["C", 0.3333, 0.3333, 0.07], ["C", 0.5, 0.6667, 0.07], ["C", 0.5, 0.1667, 0.07], ["C", 0.6667, 0.5, 0.07], ["C", 0.8333, 0.8333, 0.07], ["C", 0.6667, 1.0, 0.07], ["C", 0.8333, 0.3333, 0.07], ["C", 0.0, 0.6667, 0.07], ["C", 0.0, 0.1667, 0.07], ["Si", 0.1667, 0.5, 0.1122], ["Si", 0.3333, 0.8333, 0.1122], ["Si", 0.1667, 1.0, 0.1122], ["Si", 0.3333, 0.3333, 0.1122], ["Si", 0.5, 0.6667, 0.1122], ["Si", 0.5, 0.1667, 0.1122], ["Si", 0.6667, 0.5, 0.1122], ["Si", 0.8333, 0.8333, 0.1122], ["Si", 0.6667, 1.0, 0.1122], ["Si", 0.8333, 0.3333, 0.1122], ["Si", 0.0, 0.6667, 0.1122], ["Si", 0.0, 0.1667, 0.1122], ["C", 0.1667, 0.6667, 0.1263], ["C", 0.3333, 0.0, 0.1263], ["C", 0.1667, 0.1667, 0.1263], ["C", 0.3333, 0.5, 0.1263], ["C", 0.5, 0.8333, 0.1263], ["C", 0.5, 0.3333, 0.1263], ["C", 0.6667, 0.6667, 0.1263], ["C", 0.8333, 0.0, 0.1263], ["C", 0.6667, 0.1667, 0.1263], ["C", 0.8333, 0.5, 0.1263], ["C", 0.0, 0.8333, 0.1263], ["C", 0.0, 0.3333, 0.1263], ["Si", 0.1667, 0.6667, 0.1683], ["Si", 0.3333, 0.0, 0.1683], ["Si", 0.1667, 0.1667, 0.1683], ["Si", 0.3333, 0.5, 0.1683], ["Si", 0.5, 0.8333, 0.1683], ["Si", 0.5, 0.3333, 0.1683], ["Si", 0.6667, 0.6667, 0.1683], ["Si", 0.8333, 0.0, 0.1683], ["Si", 0.6667, 0.1667, 0.1683], ["Si", 0.8333, 0.5, 0.1683], ["Si", 0.0, 0.8333, 0.1683], ["Si", 0.0, 0.3333, 0.1683], ["C", 1.0, 0.5, 0.1822], ["C", 0.1667, 0.8333, 0.1822], ["C", 0.0, 0.0, 0.1822], ["C", 0.1667, 0.3333, 0.1822], ["C", 0.3333, 0.6667, 0.1822], ["C", 0.3333, 0.1667, 0.1822], ["C", 0.5, 0.5, 0.1822], ["C", 0.6667, 0.8333, 0.1822], ["C", 0.5, 1.0, 0.1822], ["C", 0.6667, 0.3333, 0.1822], ["C", 0.8333, 0.6667, 0.1822], ["C", 0.8333, 0.1667, 0.1822], ["Si", 1.0, 0.5, 0.2244], ["Si", 0.1667, 0.8333, 0.2244], ["Si", 0.0, 0.0, 0.2244], ["Si", 0.1667, 0.3333, 0.2244], ["Si", 0.3333, 0.6667, 0.2244], ["Si", 0.3333, 0.1667, 0.2244], ["Si", 0.5, 0.5, 0.2244], ["Si", 0.6667, 0.8333, 0.2244], ["Si", 0.5, 1.0, 0.2244], ["Si", 0.6667, 0.3333, 0.2244], ["Si", 0.8333, 0.6667, 0.2244], ["Si", 0.8333, 0.1667, 0.2244], ["C", 0.1667, 0.6667, 0.2385], ["C", 0.3333, 0.0, 0.2385], ["C", 0.1667, 0.1667, 0.2385], ["C", 0.3333, 0.5, 0.2385], ["C", 0.5, 0.8333, 0.2385], ["C", 0.5, 0.3333, 0.2385], ["C", 0.6667, 0.6667, 0.2385], ["C", 0.8333, 0.0, 0.2385], ["C", 0.6667, 0.1667, 0.2385], ["C", 0.8333, 0.5, 0.2385], ["C", 0.0, 0.8333, 0.2385], ["C", 0.0, 0.3333, 0.2385], ["H", 0.1667, 0.6667, 0.2623], ["H", 0.3333, 0.0, 0.2623], ["H", 0.1667, 0.1667, 0.2623], ["H", 0.3333, 0.5, 0.2623], ["H", 0.5, 0.8333, 0.2623], ["H", 0.5, 0.3333, 0.2623], ["H", 0.6667, 0.6667, 0.2623], ["H", 0.8333, 0.0, 0.2623], ["H", 0.6667, 0.1667, 0.2623], ["H", 0.8333, 0.5, 0.2623], ["H", 0.0, 0.8333, 0.2623], ["H", 0.0, 0.3333, 0.2623], ["Al", 0.3903, 0.5853, 0.9415], ["Al", 0.6996, 0.7141, 0.8004], ["O", 0.3863, 0.0081, 0.6965], ["O", 0.3186, 0.6896, 0.6481], ["Al", 0.6613, 0.1534, 0.9409], ["Al", 0.0003, 0.1038, 0.7117], ["O", 0.7609, 0.8239, 0.9068], ["O", 0.0374, 0.908, 0.7979], ["O", 0.5965, 0.2308, 0.9133], ["Al", 0.1523, 0.8414, 0.7824], ["O", 0.6904, 0.0467, 0.9152], ["Al", 0.0003, 0.3343, 0.947], ["O", 0.021, 0.4489, 0.8526], ["O", 0.836, 0.1915, 0.964], ["N", 0.8243, 0.4851, 0.7269], ["O", 0.6053, 0.8629, 0.8583], ["O", 0.3224, 0.7741, 0.875], ["O", 0.3091, 0.6505, 0.9655], ["Al", 0.3342, 0.3521, 0.6622], ["O", 0.3375, 0.7393, 0.8239], ["Al", 0.9824, 0.8752, 0.8352], ["O", 0.5096, 0.6558, 0.7981], ["O", 0.3176, 0.9681, 0.9165], ["O", 0.9601, 0.8113, 0.7426], ["O", 0.5651, 0.2734, 0.7013], ["O", 0.4978, 0.4897, 0.6464], ["O", 0.0207, 0.3138, 0.8009], ["O", 0.9803, 0.2549, 0.6997], ["O", 0.4579, 0.7501, 0.9203], ["Al", 0.2963, 0.8698, 0.8442], ["O", 0.7356, 0.6072, 0.7747], ["O", 0.8339, 0.7031, 0.6481], ["O", 0.9818, 0.4687, 0.6495], ["O", 0.2524, 0.9478, 0.7502], ["N", 0.7845, 0.734, 0.839], ["Al", 0.7692, 0.8613, 0.8663], ["O", 0.6768, 0.3141, 0.9648], ["N", 0.4578, 0.0616, 0.8564], ["O", 0.0325, 0.8817, 0.9164], ["N", 0.1102, 0.6644, 0.9128], ["Al", 0.0292, 0.6576, 0.949], ["O", 0.5707, 0.4512, 0.8187], ["La", 0.3375, 0.2082, 0.73], ["Al", 0.3125, 0.7941, 0.9128], ["O", 0.6874, 0.143, 0.7343], ["O", 0.0768, 0.6595, 0.7797], ["Al", 0.4139, 0.4732, 0.8158], ["O", 0.7983, 0.4663, 0.828], ["La", 0.4187, 0.1751, 0.8103], ["La", 0.0567, 0.5194, 0.7429], ["O", 0.3489, 0.2434, 0.901], ["Al", 0.2996, 0.8073, 0.6731], ["Al", 0.6151, 0.036, 0.8437], ["Al", 0.1867, 0.9783, 0.9417], ["O", 0.4942, 0.0092, 0.6472], ["O", 0.574, 0.9737, 0.8053], ["Al", 0.953, 0.9407, 0.7671], ["N", 0.2684, 0.2857, 0.8062], ["N", 0.1708, 0.3391, 0.6476], ["O", 0.1806, 0.8607, 0.6484], ["N", 0.8608, 0.6696, 0.9589], ["Al", 0.6751, 0.3018, 0.7349], ["O", 0.2828, 0.9347, 0.809], ["O", 0.3181, 0.4528, 0.9134], ["Al", 0.478, 0.1544, 0.6684], ["La", 0.4565, 0.616, 0.7213], ["N", 0.1532, 0.3185, 0.9607], ["Al", 0.0072, 0.3191, 0.6629], ["La", 0.7852, 0.1144, 0.7775], ["O", 0.0119, 0.9835, 0.9631], ["O", 0.1081, 0.8403, 0.8558], ["La", 0.6787, 0.0363, 0.6864], ["O", 0.7013, 0.8387, 0.9608], ["N", 0.1731, 0.7409, 0.7078], ["Al", 0.4108, 0.6976, 0.8551], ["Al", 0.1487, 0.2942, 0.7769], ["O", 0.9543, 0.3525, 0.9115], ["Al", 0.4518, 0.7937, 0.7932], ["Al", 0.7097, 0.443, 0.7912], ["Al", 0.8948, 0.3725, 0.821], ["O", 0.3053, 0.153, 0.9609], ["N", 0.3594, 0.5051, 0.8529], ["Al", 0.1159, 0.8716, 0.7194], ["O", 0.8422, 0.1765, 0.646], ["N", 0.0322, 0.1264, 0.7537], ["Al", 0.035, 0.7584, 0.8904], ["O", 0.1652, 0.8288, 0.9654], ["N", 0.4757, 0.4831, 0.9589], ["La", 0.0873, 0.2707, 0.8479], ["O", 0.7891, 0.1849, 0.8355], ["O", 0.524, 0.0123, 0.9637], ["N", 0.129, 0.0341, 0.7017], ["O", 0.6734, 0.8402, 0.6489], ["Al", 0.8738, 0.8389, 0.9402], ["O", 0.6326, 0.2928, 0.6459], ["O", 0.833, 0.9547, 0.6989], ["Al", 0.6428, 0.8779, 0.9253], ["Al", 0.7744, 0.7972, 0.675], ["Al", 0.7978, 0.6388, 0.7365], ["Al", 0.1577, 0.0139, 0.6628], ["Al", 0.3047, 0.3125, 0.9405], ["O", 0.4099, 0.794, 0.7562], ["Al", 0.4368, 0.1255, 0.8936], ["O", 0.8735, 0.5824, 0.8837], ["O", 0.7787, 0.8806, 0.7812], ["O", 0.3544, 0.3831, 0.7003], ["Al", 0.7266, 0.5454, 0.8517], ["La", 0.6695, 0.4646, 0.9273], ["O", 0.5918, 0.4861, 0.8802], ["Al", 0.4072, 0.425, 0.8831], ["O", 0.9492, 0.0029, 0.8552], ["O", 0.5616, 0.3014, 0.7658], ["N", 0.6956, 0.6569, 0.7052], ["O", 0.0039, 0.4948, 0.9659], ["Al", 0.3558, 0.8692, 0.7269], ["O", 0.248, 0.4443, 0.7534], ["O", 0.8159, 0.3555, 0.7829], ["N", 0.3303, 0.1748, 0.6497], ["Al", 0.9925, 0.4958, 0.8883], ["O", 0.003, 0.9954, 0.6455], ["O", 0.453, 0.8153, 0.6991], ["La", 0.7684, 0.4934, 0.6766]]}, "definitions": "The barrier for holes is the channel's valence edge less the insulator's, and that for electrons is the insulator's conduction edge less the channel's. By our own rule, the glass's valence edge passes over one filled level for every 20 anions, which in oxides usually puts it 0.2 to 0.7 eV under the highest, and with nitrogen can put it further. Its conduction edge passes over up to as many empty levels that are spread over fewer than ten atoms.", "run_times": ["r²SCAN and HSE06 on the channel's crystal (8 atoms): 8 s on 16 vCPUs (Intel Xeon).", "melt, quench and vibrations of the glass with PET-MAD, 6 runs (118 atoms): 2,097 to 2,229 s each on 4 vCPUs (AMD EPYC).", "r²SCAN relaxation of the glass in the DFT code, 6 runs (118 atoms): 132 to 334 s each on 16 vCPUs (Intel Xeon).", "levels of the glass in the DFT code, once with HSE06 and twice with dielectric-dependent PBE0, 6 runs (118 atoms): 230 to 458 s each on 16 vCPUs (AMD EPYC, Intel Xeon).", "melt and quench of the insulator on the channel with PET-MAD, 10 runs (290 atoms): 1,246 to 1,820 s each on 16 vCPUs (AMD EPYC).", "r²SCAN relaxation of the stack in the DFT code, 10 runs (386 atoms): 142 to 426 s each on 16 vCPUs (AMD EPYC, Intel Xeon)."]}